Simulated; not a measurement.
{"formula": "YBiMoO6", "space_group": "P-31c", "property": "band gap", "method": {"name": "HSE06, without phonons or spin–orbit coupling, but for the values that name the coupling", "program": "dft", "known_error": "In our tests on 150 semiconductors to which it gave 1 to 4 eV, HSE06 missed the measured gap by 0.3 eV on average, and was up to about 1 eV too narrow in ionic ones."}, "notes": ["The change that spin–orbit coupling makes to the gap is from HSE06 made self-consistent with it.", "In our tests on 16 gaps under 4 eV, HSE06 with the coupling was 0.2 eV narrower than measured on average, and it can be 1 eV narrower in an ionic crystal."], "values": {"band_gap_eV": 1.82, "gap_type": "indirect", "valence_top_at": "Γ", "conduction_bottom_at": "M", "least_direct_gap_eV": 2.43, "least_direct_gap_at": "Γ", "band_gap_with_spin_orbit_eV": 1.68, "least_direct_gap_with_spin_orbit_eV": 2.15}, "structure": {"cell": {"a": 5.536, "c": 9.488}, "sites": [["Y", "2c", "1/3", "2/3", 0.25], ["Bi", "2b", 0, 0, 0], ["Mo", "2d", "2/3", "1/3", 0.25], ["O", "12i", 0.0432, 0.38, 0.6369]], "relaxed_in": "r²SCAN", "starting_structure": "a calculated one from the Alexandria database"}, "ground_state": {"method": "r²SCAN", "program": "dft", "energy_above_hull_meV_per_atom": 144, "band_gap_eV": 1.19, "band_gap_with_spin_orbit_eV": 1.07, "magnetic_order": "none"}, "run_times": {"this_property": ["HSE06 single point with band energies, 2 runs (18 atoms): 11 s (18 k-points, bands at 1 k-point) and 47 s (75 k-points, bands at 3 k-points) on 16 vCPUs (AMD EPYC).", "HSE06+SOC single point with band energies (18 atoms, 18 k-points, bands at 1 k-point): 86 s on 16 vCPUs (AMD EPYC).", "Together these used 38 vCPU-minutes."]}}